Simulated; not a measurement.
{"formula": "TiPdCuGa", "space_group": "F-43m", "property": "band gap", "method": {"name": "HSE06, without phonons or spin–orbit coupling", "program": "dft", "known_error": "In our tests HSE06 closed several narrow gaps, of up to 0.3 eV, and an optical one of 0.75 eV. A zero can also be false where the real crystal has a lower symmetry."}, "structure": {"cell": {"a": 6.096}, "sites": [["Ti", "4a", 0, 0, 0], ["Pd", "4c", 0.25, 0.25, 0.25], ["Cu", "4d", 0.75, 0.75, 0.75], ["Ga", "4b", 0.5, 0.5, 0.5]], "relaxed_in": "r²SCAN", "starting_structure": "a calculated one from the Alexandria database"}, "values": {"band_gap_eV": 0.0}, "ground_state": {"method": "r²SCAN", "program": "dft", "energy_above_hull_meV_per_atom": 24, "band_gap_eV": 0.0, "magnetic_order": "none"}, "run_times": {"this_property": ["HSE06 single point with band energies (4 atoms, 7×7×7 k-mesh, bands at 7 k-points): 20 s on 16 vCPUs (AMD EPYC)."]}}